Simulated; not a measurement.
{"formula": "C5H6NO7V3", "space_group": "P2_1", "property": "spontaneous polarisation and its reversal", "method": {"name": "r²SCAN+rVV10, with a search for a non-polar structure from which the Berry phase could be followed, at 0 K", "program": "The DFT code, with our own scripts for that search", "known_error": "In our tests on eight crystals a second program repeated the reference's energy within about 4 meV per atom, but those references all had sound paths to their crystals, and lay less than 200 meV per atom above them."}, "notes": ["The reference was relaxed with its symmetry held, and is given with its own axes, origin and order of sites.", "The search went on to far references, which take a large shear, or a shift of over 1.2 Å for some atom or 0.56 Å as a root mean square.", "Of four far references that were found, DFT was given only the nearest two.", "References were sought only in the cell of the crystal's magnetic order. An antipolar order that needs a larger cell wasn't tried, and could lie far lower, even below the crystal.", "The remaining notes are on the crystal's structure and ground state.", "Without a U, the gap in r²SCAN+rVV10 of a compound with moments on an open d shell can be several times too narrow.", "r²SCAN+rVV10 can choose the wrong magnetic order, or give one to a crystal that really has none."], "structure": {"cell": {"a": 7.465, "b": 6.599, "c": 9.962, "beta": 98.46}, "sites": [["N", "2a", 0.1465, 0.015, 0.1833], ["H", "2a", 0.0889, 0.3075, 0.1193], ["H", "2a", 0.0837, 0.0377, 0.2686], ["H", "2a", 0.2382, 0.2602, 0.9092], ["H", "2a", 0.2103, 0.7216, 0.2467], ["H", "2a", 0.3748, 0.9212, 0.8724], ["H", "2a", 0.3632, 0.6489, 0.0436], ["V", "2a", 0.1377, 0.0503, 0.5628], ["V", "2a", 0.2716, 0.5442, 0.6395], ["V", "2a", 0.4627, 0.3283, 0.4404], ["C", "2a", 0.1511, 0.1669, 0.0944], ["C", "2a", 0.2339, 0.1375, 0.981], ["C", "2a", 0.2222, 0.8334, 0.169], ["C", "2a", 0.3109, 0.9495, 0.9617], ["C", "2a", 0.3057, 0.7965, 0.0569], ["O", "2a", 0.0115, 0.5438, 0.5872], ["O", "2a", 0.0268, 0.061, 0.6878], ["O", "2a", 0.2768, 0.8269, 0.579], ["O", "2a", 0.2762, 0.2708, 0.561], ["O", "2a", 0.3013, 0.5322, 0.8012], ["O", "2a", 0.3617, 0.4159, 0.2998], ["O", "2a", 0.5023, 0.542, 0.5716]], "relaxed_in": "r²SCAN+rVV10", "starting_structure": "a measured one from the Crystallography Open Database"}, "values": {"spontaneous_polarisation_μC_per_cm2": null, "switching_barrier_upper_bound_meV_per_atom": null, "polar_well_depth_upper_bound_meV_per_atom": 44.0, "ideal_switching_field_upper_bound_MV_per_cm": null, "reference_energy_above_the_crystal_meV_per_atom": 44.0, "reference_structure": {"space_group": "P2_1/m", "cell": {"a": 8.172, "b": 6.47, "c": 9.621, "beta": 102.96}, "sites": [["N", "2e", 0.1217, 0.25, 0.1865], ["H", "2e", 0.0505, 0.25, 0.2629], ["H", "2e", 0.3889, 0.25, 0.9098], ["H", "4f", 0.1257, 0.5681, 0.1879], ["H", "4f", 0.3027, 0.5813, 0.0026], ["V", "2e", 0.1054, 0.25, 0.5761], ["V", "2e", 0.4327, 0.25, 0.5854], ["V", "2e", 0.7135, 0.25, 0.3649], ["C", "2e", 0.3128, 0.25, 0.9889], ["C", "4f", 0.1686, 0.0677, 0.1409], ["C", "4f", 0.265, 0.0643, 0.0405], ["O", "2e", 0.0283, 0.25, 0.716], ["O", "2e", 0.515, 0.25, 0.4362], ["O", "2e", 0.5683, 0.25, 0.7344], ["O", "2e", 0.6637, 0.25, 0.1954], ["O", "2e", 0.9569, 0.25, 0.4156], ["O", "4f", 0.2672, 0.0468, 0.5784]]}}, "ground_state": {"method": "r²SCAN+rVV10", "program": "dft", "energy_above_hull_meV_per_atom": 144, "magnetic_order": "antiferromagnetic"}, "notes_on_the_results": {"notes": ["No polarisation or barrier is given. The reference is a non-polar structure halfway to the reversed crystal, but its moments aren't the crystal's. Each atom is taken straight to a nearby place of its kind in the reversed copy, so routes on which a group turns far, and most on which layers slide, aren't tried.", "A far one, in space group P2_1/m, lies 360 meV per atom above the crystal. It gives no polarisation, since its moments aren't the crystal's."]}, "run_times": {"this_property": ["r²SCAN+rVV10 relaxation, 9 runs (88 atoms, spin-polarised): from 42 s (18 k-points, 2 steps) to 20 min (12 k-points, 18 steps) on 16 vCPUs (Intel Xeon), summing to 42 min.", "r²SCAN+rVV10 single point with band energies, 4 runs (88 atoms, spin-polarised): from 96 s (48 k-points, bands at 74 k-points) to 3.1 min (50 k-points, bands at 41 k-points) on 16 vCPUs, summing to 8.8 min.", "The learned potential PET-OMat, screening of polarisation-switching paths (88 atoms, 4 paths): 93 s on 4 vCPUs (AMD EPYC).", "r²SCAN+rVV10 relaxation, unconverged (88 atoms, 12 k-points, spin-polarised, 30 steps): 4.0 min on 16 vCPUs (AMD EPYC).", "Together these used 15 vCPU-hours."]}}